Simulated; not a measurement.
{"formula": "Ti4RuBi2", "space_group": "I4/mcm", "property": "a calculation that gave no result", "of": {"calculation": "magnetocrystalline anisotropy", "settings": {"functional": "r2SCAN", "self-consistent": false}}, "method": {"name": "magnetocrystalline anisotropy, for the crystal as relaxed in r²SCAN", "program": "dft"}, "notes": ["The remaining notes are on the crystal's structure and ground state.", "r²SCAN can give a metal moments that are too large, or that the real one lacks, and can choose the wrong order."], "caution": "The crystal's structure or ground state is in some doubt; see the notes after the results.", "structure": {"cell": {"a": 10.552, "c": 5.176}, "sites": [["Ti", "16k", 0.0823, 0.1983, 0], ["Ru", "4a", 0, 0, 0.25], ["Bi", "8h", 0.1418, 0.6418, 0]], "relaxed_in": "r²SCAN", "starting_structure": "a calculated one from the Open Quantum Materials Database"}, "ground_state": {"method": "r²SCAN", "program": "dft", "energy_above_hull_meV_per_atom": 84, "magnetic_order": "ferromagnetic", "kind_of_order_is_decided_in_this_method": false}, "notes_on_the_results": {"notes": ["The anisotropy is not settled, since the spins' response to spin–orbit coupling could not be solved.", "The remaining notes are on the crystal's structure and ground state.", "The magnetic order is undecided, since the lowest states are too close to rank with confidence."]}, "run_times": {"this_calculation": ["r²SCAN single point with force-theorem magnetic anisotropy, stopped by an error (14 atoms, 192 k-points, spin-polarised): 1.7 min on 16 vCPUs (Intel Xeon)."]}}